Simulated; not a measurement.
{"title": "Hf dissolved in NiSi", "series": ["Guests in NiSi, on the Ni site", "Guests in NiSi, on the Si site", "Hf in silicides, on a metal's site", "Hf in silicides, on a non-metal's site"], "method": "Plane-wave PAW DFT in our DFT code, in a neutral periodic cell of the ideal crystal, of fixed size, at 0 K, with no zero-point energy or spin–orbit coupling. The learned potential PET-MAD-S 1.6 proposed starting structures, and gives none of the values. r²SCAN relaxed them with quicker settings: a 2×2×2 k-mesh, a smearing of 0.2 eV, coarser grids, larger cores for a host's late metals, and plane waves that fade out around 390 eV. r²SCAN's energies are single points at those structures, on a 6×6×6 mesh (interpolated from a coarser one) with that cutoff at 510 eV and a search for lower electronic and magnetic states, and are extrapolated from a smearing of 0.1 eV to none. PBEsol, RPBE and optB86b-vdW gave single points on the coarse mesh, with spin only where r²SCAN has moments and with those structures stretched to each one's own lattice, and take r²SCAN's correction for the mesh.", "definitions": "A solution energy is that of putting one guest atom in the crystal, and is positive where that costs energy. The guest comes from hexagonal close-packed Hf. A removed host atom goes to a reservoir at either of two limits. Each is where the host meets that pure element (face-centred cubic Ni; diamond-cubic Si) or, if that comes first, where the other element's vacancies cost nothing. Each method has its own limits, which are named as in r²SCAN. These are outer bounds, which ignore antisites, the host's other compounds and any that the guest would form. A relaxation volume is by how much the defect would swell the crystal at a fixed shape (which the bulk modulus also assumes), from the cell's pressure. The strain energy is roughly what that swelling would take off the solution energy, and hasn't been taken off. A route's highest saddle includes the making of any vacancy, and so is its activation energy in equilibrium, along its easiest direction. Routes and sites that aren't listed aren't compared, and may be lower.", "known_errors": "These solution energies haven't been checked against measurements. In compounds, activation energies were on average 51% off the measured ones, and 9 of 10 were too high. That misses our mark for the values. In tests, a final mesh 1.6 times as dense moved 9 solution energies by 0.03 eV on average (0.9% of their size, and 0.06 eV at most). Cells of twice the size moved 15 solution energies by 0.05 eV on average (1.4% of their size, and 0.19 eV at most). VASP in our DFT code's place moved 9 solution energies by 0.01 eV on average (0.3% of their size, and 0.03 eV at most).", "doubts": ["Some of these results are doubtful; see the notes after them."], "host": {"name": "NiSi", "structure": "MnP type", "space_group": "Pnma (62)", "r²SCAN lattice constants, Å": [5.113, 3.343, 5.57], "r²SCAN bulk modulus, GPa": 182, "supercell": "96 sites, at least 11.14 Å from their images", "formation energy, eV per atom": {"r²SCAN": -0.47, "PBEsol": -0.59, "RPBE": -0.46, "optB86b-vdW": -0.49}, "r²SCAN mean Bader charges, e": {"Ni": -0.53, "Si": 0.53}, "r²SCAN chemical potentials, in eV from the pure elements'": {"Ni-rich": {"Ni": 0.0, "Si": -0.95}, "Si-rich": {"Ni": -0.95, "Si": 0.0}}}, "sites": {"on the Ni site": {"solution energy, eV": {"against pure Ni": {"r²SCAN": 2.36, "PBEsol": 2.39, "RPBE": 2.08, "optB86b-vdW": 2.16}, "Ni-rich": {"r²SCAN": 2.36, "PBEsol": 2.39, "RPBE": 2.08, "optB86b-vdW": 2.16}, "Si-rich": {"r²SCAN": 1.41, "PBEsol": 1.21, "RPBE": 1.15, "optB86b-vdW": 1.18}}, "agreement": "r²SCAN, PBEsol, RPBE and optB86b-vdW put its value against pure Ni from 2.08 to 2.39 eV, a spread of 13% of r²SCAN's value.", "in r²SCAN": {"guest's nearest atoms' distances, Å": {"Si": [2.51, 2.55, 2.55, 2.58, 2.59, 2.64, 3.17], "Ni": [2.6, 2.64, 2.65, 2.85, 3.24, 3.24]}, "guest's Bader charge, e": 1.39, "guest's Bader volume, Å³": 12.3, "guest's moment, μB": 0.0, "relaxation volume, Å³": 15.1, "those distances in the perfect crystal, Å": {"Si": [2.26, 2.31, 2.31, 2.36, 2.39, 2.39], "Ni": [2.65, 2.65, 2.69, 2.69]}, "guest's distance from the site, Å": 0.28, "largest move of a host atom, Å": 0.3, "strain energy of the fixed cell, eV": 0.11, "atoms around the guest (x y z from it, Å)": "Si 2.02 -0.01 1.48; Si -1.65 -1.90 0.40; Si -1.65 1.90 0.40; Si 1.11 1.65 -1.64; Si 1.11 -1.67 -1.64; Ni -2.44 0.00 -0.88; Si -0.73 0.00 -2.54; Ni 0.20 1.78 1.95; Ni 0.20 -1.79 1.95; Ni 2.72 0.00 -0.85; Si -0.72 -0.01 3.09; Ni 0.13 3.22 -0.27; Ni 0.13 -3.23 -0.27"}}, "on the Si site": {"solution energy, eV": {"against pure Si": {"r²SCAN": 0.74, "PBEsol": 0.96, "RPBE": 0.72, "optB86b-vdW": 0.71}, "Ni-rich": {"r²SCAN": -0.21, "PBEsol": -0.23, "RPBE": -0.21, "optB86b-vdW": -0.27}, "Si-rich": {"r²SCAN": 0.74, "PBEsol": 0.96, "RPBE": 0.72, "optB86b-vdW": 0.71}}, "agreement": "r²SCAN, PBEsol, RPBE and optB86b-vdW put its value against pure Si from 0.71 to 0.96 eV, a spread of 34% of r²SCAN's value.", "in r²SCAN": {"guest's nearest atoms' distances, Å": {"Ni": [2.43, 2.43, 2.55, 2.55, 2.56, 2.61, 3.09], "Si": [2.79, 2.79, 2.93, 2.99, 3.08, 3.08]}, "guest's Bader charge, e": 1.66, "guest's Bader volume, Å³": 12.2, "guest's moment, μB": 0.0, "relaxation volume, Å³": 8.9, "those distances in the perfect crystal, Å": {"Ni": [2.26, 2.31, 2.31, 2.36, 2.39, 2.39], "Si": [2.65, 2.65]}, "guest's distance from the site, Å": 0.32, "largest move of a host atom, Å": 0.33, "strain energy of the fixed cell, eV": 0.04, "atoms around the guest (x y z from it, Å)": "Ni 0.97 -1.98 -1.03; Ni 0.97 1.98 -1.03; Ni -1.78 -1.80 -0.26; Ni -1.78 1.80 -0.26; Ni -1.81 0.00 1.82; Ni 0.78 0.00 2.49; Si 1.75 1.75 1.28; Si 1.75 -1.75 1.28; Si 2.49 0.00 -1.55; Si -2.62 0.00 -1.45; Si -0.79 -1.71 -2.43; Si -0.79 1.71 -2.44; Ni 0.77 0.00 -2.99; Si -0.11 -3.35 0.38; Si -0.11 3.35 0.38"}}}, "compared": {"Ni-rich": {"lowest of these sites": {"r²SCAN": "Si site", "PBEsol": "Si site", "RPBE": "Si site", "optB86b-vdW": "Si site"}, "each route's highest saddle over the guest on its lowest site, eV": {"by Ni vacancies": {"r²SCAN": 5.99, "PBEsol": 6.11, "RPBE": 5.44, "optB86b-vdW": 5.77}}}, "Si-rich": {"lowest of these sites": {"r²SCAN": "Si site", "PBEsol": "Si site", "RPBE": "Si site", "optB86b-vdW": "Si site"}, "each route's highest saddle over the guest on its lowest site, eV": {"by Ni vacancies": {"r²SCAN": 3.15, "PBEsol": 2.56, "RPBE": 2.67, "optB86b-vdW": 2.83}}}}, "notes_on_the_results": {"doubts": ["The route by Ni vacancies has doubts, which its own record lists."]}, "run_times": ["r²SCAN relaxation of the perfect supercell, in our DFT code (96 atoms): 26 s on 16 vCPUs (AMD EPYC).", "r²SCAN single points at the full cutoff, on the fine mesh with a search for lower electronic states, and on the coarse mesh, in our DFT code, 3 runs (96 atoms): 701 to 2,475 s each on 16 vCPUs (AMD EPYC).", "single points in PBEsol, RPBE, optB86b-vdW, in our DFT code, 3 runs (96 atoms): 66 to 276 s each on 8 vCPUs (AMD EPYC, Intel Xeon).", "relaxations of a reference crystal or molecule in each functional, in our DFT code, 8 runs (1 to 8 atoms): 6 to 66 s each on 8 vCPUs (AMD EPYC).", "a search for single sites' forms with the learned potential PET-MAD-S 1.6, which only proposes structures, 2 runs (96 atoms): 65 to 75 s each on 4 vCPUs (Intel Xeon).", "r²SCAN relaxations of one site, in our DFT code, 2 runs (96 atoms): 67 to 106 s each on 8 vCPUs (Intel Xeon)."]}